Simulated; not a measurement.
{"formula": "BiSbO4", "space_group": "C2/c", "property": "point defect", "of": {"defect": "Sm on Bi's site"}, "method": {"name": "HSE06 supercell at one k-point, with the atoms held where r²SCAN left them after a search in PBEsol, and corrected for its size, with the 4f electrons of Sm held in the core, as many as Sm³⁺ has", "program": "VASP 6.6.1, with our DFT code for the band gap and the permittivities, and pydefect 0.10.1 for the correction", "known_error": "This sort of defect wasn't checked systematically, but donors' levels deeper than 0.1 eV were 0.3 eV from measured ones on average, and anion vacancies' 0.5 eV; any level at which the 4f shell of Sm gains or loses an electron is missing, and so is any charge that needs one."}, "notes": ["Charges from +2 to −2 were calculated, in a supercell of 60 atoms whose images lie 9.5 Å apart. There, at one mean-value k-point, away from Γ, VASP relaxed 17 defect structures with PBEsol, and then, with r²SCAN, the best at each charge that the defect held. A relaxation stops, often at its first step in the second functional, once it is predicted to gain under 4 meV more in the first or 8 meV in the second, and that gain is counted. One that runs out of steps may have up to 50 meV left. The size correction (after Kumagai and Oba) uses a static permittivity of 15 to 25 by axis.", "An electron that might trap itself beside it wasn't sought. This Sm has no valence electron left to give once the defect's charge is 0, so at +2 the further holes are on the host's atoms. Only the nearest neighbours are listed, so longer bonds may be left out.", "In such a compound of Bi, HSE06's gap may be too wide as well as too narrow, and the levels' depths err with it.", "The remaining notes are on the crystal's structure and ground state.", "With spin–orbit coupling a gap in r²SCAN is usually too narrow, so it needn't be nearer the real one than the gap without."], "caution": "Some of these results are doubtful; see the notes after them.", "values": {"host_band_gap_eV": 4.29, "stable_charges": null, "transition_levels": [{"charges": "+2/+1", "above_valence_band_eV": null, "below_conduction_band_eV": null}, {"charges": "+1/0", "above_valence_band_eV": null, "below_conduction_band_eV": null}, {"charges": "0/-2", "above_valence_band_eV": null, "below_conduction_band_eV": null}]}, "structure": {"cell": {"a": 12.056, "b": 4.917, "c": 5.507, "beta": 104.96}, "sites": [["Bi", "4e", 0, 0.2379, 0.25], ["Sb", "4c", 0.25, 0.25, 0], ["O", "8f", 0.0963, 0.0921, 0.9614], ["O", "8f", 0.1879, 0.4599, 0.6828]], "relaxed_in": "r²SCAN", "starting_structure": "a measured one from the Crystallography Open Database"}, "ground_state": {"method": "r²SCAN", "program": "our DFT code", "energy_above_hull_meV_per_atom": 0, "magnetic_order": "none"}, "notes_on_the_results": {"notes": ["VASP then ran HSE06 on four of the defect's structures and on the perfect cell, with the atoms held. Those are the states that were stable in r²SCAN or might become so, and the hybrid hasn't tested any other charge. The valence-band top is the perfect cell's highest level, moved by r²SCAN's step from its k-point to the true top, and the gap of 4.3 eV is HSE06's by our DFT code. These values leave out spin–orbit coupling, which narrows the ground state's gap by 0.19 eV.", "The study in r²SCAN has these doubts. A hole traps itself beside it by 0.55 eV, and in the perfect crystal by 0.43 eV, so the defect hardly binds it, and the energy and levels at a charge of +1 aren't counted. The hybrid ran only on its structures, so a level beside a charge of +1 isn't settled here either.", "As the Fermi level rises through the gap, the defect's charge seems to go from +2 to +1, then 0, then −2. (+2/+1) isn't settled, and came out 0.15 eV above the valence-band top and 4.15 eV below the conduction-band bottom. (+1/0) isn't settled, and came out 0.33 eV above the valence-band top and 3.97 eV below the conduction-band bottom. (0/−2) isn't settled: at a charge of −1, its hole might trap itself in so polar a crystal, and no distortion that would trap it was calculated. Whatever that state's energy, the charges 0 and −2 cross 4.17 eV above the valence-band top and 0.12 eV below the conduction-band bottom. The charge of 0 may not be stable at all, since the state at a charge of −1 may lie lower.", "Counting from the valence-band top, the study from r²SCAN's energies, in the same gap, has (+1/0) at 0.55 eV; (0/−2) unsettled at 4.20 eV. That study's energy at a charge of +1 isn't plain r²SCAN's, whose self-interaction tends to spread a carrier. The trapped hole's energy is taken from its orbital, as calculated in the same structure without that carrier. Not all of that study's levels are settled.", "At a charge of 0, it has 6 O at 2.29 to 2.60 Å, where Bi had 4 O at 2.15 to 2.31 Å. At a charge of +1, with one unpaired electron and 75% of the atoms' spin on one O, it has 7 O at 2.27 to 2.71 Å, where Bi had 4 O at 2.15 to 2.31 Å, and lies 0.3 Å off the site. At a charge of −2, it has 7 O at 2.31 to 2.63 Å, where Bi had 5 O at 2.15 to 2.81 Å. At a charge of +2, it has 8 O at 2.37 to 2.81 Å, where Bi had 4 O at 2.15 to 2.31 Å, and lies 0.4 Å off the site, and 2 O atoms have moved 0.7 Å off their sites, and two O have formed a bond of 1.49 Å.", "At a charge of +1, HSE06 leaves a force of 0.7 eV/Å, net of any in the perfect cell, on an atom, so that state might gain up to some tenths of an eV by relaxing. With self-interaction taken out, the study in r²SCAN traps a hole 0.55 eV from the valence-band top, at a charge of +1. Methods can differ by half an eV or more on such a carrier, even on one structure.", "The 4f electrons of Sm are held in the core, so any band edge, level or trapping that they would bring is left out. That near the valence-band top, and at so high a charge, (+2/+1) may not lie in the gap at all, given the error of the correction for the cell's size.", "The remaining notes are on the crystal's structure and ground state.", "Without spin–orbit coupling, a wide gap in r²SCAN of an oxide of Bi is typically within about 10% of the measured edge of absorption."]}, "run_times": {"this_property": ["Our DFT code, r²SCAN single point (12 atoms, 60 k-points): 7 s on 4 vCPUs (AMD EPYC).", "Our DFT code, HSE06 single point with band energies (12 atoms, 48 k-points, bands at 1 k-point): 37 s on 16 vCPUs (AMD EPYC).", "Our DFT code, r²SCAN single point with band energies (12 atoms, 120 k-points, bands at 4 k-points): 11 s on 4 vCPUs (AMD EPYC).", "Our DFT code, r²SCAN DFPT Γ-point phonons, permittivity and Born charges with their ground state (12 atoms, 60 k-points, further k-points of its own for the field's response): 15 s on 16 vCPUs (AMD EPYC).", "pydefect, finite-size charge corrections, 25 runs: 2 to 4 s each on 4 vCPUs (AMD EPYC), summing to 65 s.", "Its runs, timed or not, include those on the perfect crystal, and the semilocal search for the defect's structures."]}}